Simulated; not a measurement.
{"formula": "Al2CrO5", "space_group": "Cmcm", "property": "electric field gradients and quadrupole couplings", "method": {"name": "r²SCAN+U (U = 1 eV on Cr)", "program": "dft", "known_error": "In our tests on 74 crystals, none a known magnet or with a U, 83 quadrupole couplings lay typically 10% from the measured ones, but small ones can be far off, and in four salts with nearly degenerate d orbitals Fe's Mössbauer splittings were mostly 1.6 to 3 times too large."}, "notes": ["The gradients are for atoms at rest. Vzz is the tensor's principal value of largest size. A coupling is the size of eQVzz/h, for the isotope's tabulated quadrupole moment Q (Stone, IAEA, INDC(NDS)-0833, 2021). A site's number counts its element's sites in the structure's order.", "The gradients are those of the magnetic state, whose order, uneven filling of the orbitals or slight distortion can give a site a gradient or an asymmetry that the structure's symmetry forbids. Where it makes a site's atoms differ, the largest is given. An NQR line leaves out the hyperfine field of that order, which would split it.", "The remaining notes are on the crystal's structure and ground state.", "In our tests on oxides, the gap in r²SCAN with a U missed measured ones by 0.5 eV on average, and was about as often too wide as too narrow.", "r²SCAN+U can choose the wrong magnetic order, or give one to a crystal that really has none."], "caution": "Some of these results are doubtful; see the notes after them.", "values": {"sites": {"Al": {"Vzz_1e21_V_per_m2": -1.76, "asymmetry": 0.39, "Vzz_axis": "along a", "isotope": "27Al", "quadrupole_coupling_size_MHz": 6.25, "highest_NQR_line_MHz": 1.82}, "Cr": {"Vzz_1e21_V_per_m2": -8.55, "asymmetry": 0.99, "isotope": "53Cr", "quadrupole_coupling_size_MHz": 31.0, "highest_NQR_line_MHz": 17.8}, "O1": {"Vzz_1e21_V_per_m2": 6.82, "asymmetry": 0.26, "isotope": "17O", "quadrupole_coupling_size_MHz": 4.22, "highest_NQR_line_MHz": 1.25}, "O2": {"Vzz_1e21_V_per_m2": 4.35, "asymmetry": 0.45, "isotope": "17O", "quadrupole_coupling_size_MHz": 2.69, "highest_NQR_line_MHz": 0.779}, "O3": {"Vzz_1e21_V_per_m2": -2.5, "asymmetry": 0.35, "isotope": "17O", "quadrupole_coupling_size_MHz": 1.55, "highest_NQR_line_MHz": 0.454}}}, "structure": {"cell": {"a": 3.562, "b": 9.333, "c": 9.478}, "sites": [["Al", "8f", 0, 0.1403, 0.0596], ["Cr", "4c", 0, 0.816, 0.25], ["O", "4c", 0, 0.2383, 0.25], ["O", "8f", 0, 0.0476, 0.6163], ["O", "8f", 0, 0.3122, 0.5716]], "relaxed_in": "r²SCAN+U (U = 1 eV on Cr)", "starting_structure": "a calculated one from the Alexandria database"}, "ground_state": {"method": "r²SCAN+U", "program": "dft", "energy_above_hull_meV_per_atom": 62, "magnetic_order": "antiferromagnetic"}, "notes_on_the_results": {"notes": ["By Löwdin's projections, Al's p orbital along the axis of Vzz holds 0.43 electrons, and the two across it 0.41 each on average. These counts move charge from anions to cations, so they compare only between sites with like neighbours, and to about 0.03 electron. In our tests an imbalance of under 0.2 electron followed the gradient poorly.", "Where the asymmetry is near 1, Vzz's sign and axis say little.", "The remaining notes are on the crystal's structure and ground state.", "Another structure of this formula, one from the Materials Project in space group C2/c, lies 12 meV per atom below the crystal.", "The electrons with a U may settle in several states, and this is the lowest that a search found in this cell."]}, "run_times": {"this_property": ["r²SCAN+U single point with electric field gradients (32 atoms, 144 k-points, spin-polarised): 22 s on 16 vCPUs (AMD EPYC).", "r²SCAN+U single point (32 atoms, 144 k-points, spin-polarised): 31 s on 16 vCPUs (AMD EPYC).", "Together these used 14 vCPU-minutes."]}}